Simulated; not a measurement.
{"formula": "W3Al", "space_group": "Pm-3n", "property": "plasma frequency and Fermi velocity", "method": {"name": "r²SCAN", "program": "The DFT code and BoltzTraP2 26.3.1", "known_error": "In our tests on 28 metals, its plasma frequencies missed the measured ones by 13% in the median and were mostly too high, most of all in the magnets Fe and FeSn, at 1.7 and 2.6 times the measured."}, "notes": ["BoltzTraP2 interpolated the bands from 84 irreducible k-points. The sums over the Fermi surface are at 300 K, without spin–orbit coupling. The plasma frequency is Drude's, unscreened. All electrons are taken to have one mean free path λ, which isn't calculated. Correlations that make electrons heavier are left out."], "structure": {"cell": {"a": 4.972}, "sites": [["W", "6c", 0.25, 0, 0.5], ["Al", "2a", 0, 0, 0]], "relaxed_in": "r²SCAN", "starting_structure": "a calculated one from the Alexandria database"}, "values": {"plasma_frequency_eV": 4.64, "rms_fermi_velocity_1e5_m_per_s": 5.72, "resistivity_times_mean_free_path_1e-16_ohm_m2": 13.3}, "ground_state": {"method": "r²SCAN", "program": "dft", "energy_above_hull_meV_per_atom": 0, "magnetic_order": "none"}, "run_times": {"this_property": ["r²SCAN single point with band energies, 3 runs (8 atoms, 500 k-points): from 7 s (bands at 40 k-points) to 9 s (bands at 84 k-points) on 4 vCPUs (AMD EPYC), summing to 24 s.", "r²SCAN single point with band energies (8 atoms, 500 k-points, bands at 320 k-points): 10 s on 16 vCPUs (AMD EPYC).", "BoltzTraP2, band interpolation and Boltzmann transport, 2 runs (8 atoms, 4 bands): 4 s (40 irreducible k-points) and 4 s (84 irreducible k-points) on 4 vCPUs (AMD EPYC).", "Together these used 4.8 vCPU-minutes."]}}